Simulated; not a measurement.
{"series": "the step X–H + H on an anion → bare X + H₂, in a cell of charge +1 (X is the site's own atom), at the dangling bonds in a stack of HfO₂ on Ge(001)", "what_changes": "the site", "about": "These values are gathered from the members' own records, and the series may have further members that aren't given here. A pair of members is compared in the methods that have both. The methods disagree on it if two put it in opposite orders, each by more than any stated margin, and it's otherwise too close to tell if one is within that margin. Signs are counted likewise. A percentage is null where the mean size is within the margin. Agreement between methods doesn't show that they're right.", "quantities": [{"quantity": "the barrier from the start, in eV", "methods_and_checks": ["Plane-wave PAW DFT, with waves that fade out about a cutoff of 510 eV and end at 561, the one k-point (¼, ¼, ¼) and 0.01 eV of Gaussian smearing. A learned potential proposed each route, and r²SCAN and HSE06 each relaxed its ends and its elastic band, unless a member's note says otherwise. The other hybrids are single points on HSE06's path, and the other functionals on r²SCAN's. Each member has its own lowest route, so the partner atoms can differ, as well as what the series changes. A route has a start and an end. Each is this route's own local minimum, with the reactants or the products side by side, and their lowest form can lie well under it. A site alone was relaxed once from the clean stack's structure, with no search for lower forms. Against 10 measured activation energies of H₂'s reaction with dangling bonds and of the H's loss, with zero-point terms, HSE06 was 0.35 eV off on average (16% of their size). That missed our marks, but beat predicting no change between like cases. The others' mean misses were: HISS 0.36 eV (17%), r²SCAN 0.39 eV (18%). At the Si and Ge of a channel, its barriers counted from H₂ in the gas were on average 0.33 eV too low (21%), and its energies to free an H atom 0.48 eV too high (18%). Some of the measured barriers count from H₂ dissolved in the oxide, which could move that first error by 0.1 eV (6%) either way. Those are all in Si, SiGe, SiC or SiO₂, and no other material's, passivant's or step's energy was checked. For HfO₂ on Ge(001), the HSE06 barrier for holes from Ge into amorphous HfO₂, as a mean over its interfaces, is 0.86 eV (32%) under the median of 6 laboratories' measurements, which span 0.6 eV. For HfO₂ on Ge(001), the HSE06 barrier for electrons from Ge into amorphous HfO₂, as a mean over its interfaces, is 1.05 eV (53%) over the median of 3 laboratories' measurements. "], "members": [{"member": "a dangling bond on Ge, backed by three Ge, at H107, 0.7 Å into the Ge from interface 2, the lower (001) face of Ge under HfO₂", "note": "In HSE06 and r²SCAN the end reacted as it relaxed, so it was relaxed again with Ge5–H216 and O121–H217 held apart, at about a learned potential's distance. It is no minimum, and energies that count from it depend on that distance. In HSE06 and r²SCAN the end's H₂ is stretched, so it is bound to the site and not free. In HSE06 and r²SCAN the program warned that the band's barrier is doubtful. In HSE06 and r²SCAN no point of the path is higher than its end, which stands for the top. The two paths differ in whether O103–Hf199 and O176–Hf199 change, so some of the functionals' spread may come from that.", "HSE06": 2.43, "HISS": 2.66, "r²SCAN": 2.24}, {"member": "a dangling bond on Ge, backed by three Ge, at H94, 0.6 Å into the Ge from interface 1, the upper (001) face of Ge under HfO₂", "note": "In HSE06 and r²SCAN the program warned that an end may lie above its minimum, which would make the barrier from it too low. In HSE06 an atom over 5 Å away moves by over 0.4 Å between the ends, so the energies may include a change in the stack itself. In HSE06 the path passes a well of at least 1.97 eV, so it is more than one step, and only one of its tops was climbed. In HSE06 the path dips at least 0.23 eV under its start on that side of the top, so the barrier from that dip is higher. In HSE06 the path dips at least 1.97 eV under its end on that side of the top, so the barrier from that dip is higher. In r²SCAN the path passes a well of at least 1.73 eV, so it is more than one step, and only one of its tops was climbed. In r²SCAN the path dips at least 1.73 eV under its end on that side of the top, so the barrier from that dip is higher. The two paths differ in whether O93–Hf137, Hf119–O125, Hf119–O148, Hf119–O190, Hf128–O196, O150–Hf202, O151–Hf177, O176–Hf199 and O125–Hf202 change, so some of the functionals' spread may come from that.", "HSE06": 2.3, "HISS": 2.4, "r²SCAN": 2.25}, {"member": "a dangling bond on Ge, backed by two Ge and one O, at H105, 0.4 Å into the Ge from interface 2, the lower (001) face of Ge under HfO₂", "note": "The two functionals' paths differ, so only the values on HSE06's are given here. In HSE06 the step between the relaxed ends differs from its name, as Ge3–O209 also forms. In HSE06 an atom over 5 Å away moves by over 0.4 Å between the ends, so the energies may include a change in the stack itself. In r²SCAN the end lies under 0.03 eV below the top, and so is hardly a minimum. The two paths differ in whether O108–Hf199, O110–Hf112, Hf153–O158, Ge3–O209, O97–Hf122, Hf112–O215 and Hf147–H216 change, so some of the functionals' spread may come from that. HSE06's end relaxed to another structure than r²SCAN's, with an atom over 0.7 Å away, so their reaction energies and the barriers from there can't be compared.", "HSE06": 2.32, "HISS": 2.62}], "agreement": {"margin": 0.05, "all methods": {"on_each_member's_sign": {"agree": 3, "disagree": 0}, "on_each_pair's_order": {"agree": 0, "disagree": 0, "too_close_to_tell": 3}}, "HISS against HSE06": {"on_each_member's_sign": {"agree": 3, "disagree": 0}, "on_each_pair's_order": {"agree": 1, "disagree": 0, "too_close_to_tell": 2}, "mean_difference": 0.21, "mean_absolute_difference_as_percent_of_the_mean_size": 8.9, "mean_absolute_difference_in_changes_between_members_as_percent_of_their_mean_size": 153.8}, "r²SCAN against HSE06": {"on_each_member's_sign": {"agree": 2, "disagree": 0}, "on_each_pair's_order": {"agree": 0, "disagree": 0, "too_close_to_tell": 1}, "mean_difference": -0.12, "mean_absolute_difference_as_percent_of_the_mean_size": 5.1, "mean_absolute_difference_in_changes_between_members_as_percent_of_their_mean_size": 107.7}}}, {"quantity": "the reverse barrier, in eV", "methods_and_checks": ["Plane-wave PAW DFT, with waves that fade out about a cutoff of 510 eV and end at 561, the one k-point (¼, ¼, ¼) and 0.01 eV of Gaussian smearing. A learned potential proposed each route, and r²SCAN and HSE06 each relaxed its ends and its elastic band, unless a member's note says otherwise. The other hybrids are single points on HSE06's path, and the other functionals on r²SCAN's. Each member has its own lowest route, so the partner atoms can differ, as well as what the series changes. A route has a start and an end. Each is this route's own local minimum, with the reactants or the products side by side, and their lowest form can lie well under it. A site alone was relaxed once from the clean stack's structure, with no search for lower forms. Against 10 measured activation energies of H₂'s reaction with dangling bonds and of the H's loss, with zero-point terms, HSE06 was 0.35 eV off on average (16% of their size). That missed our marks, but beat predicting no change between like cases. The others' mean misses were: HISS 0.36 eV (17%), r²SCAN 0.39 eV (18%). At the Si and Ge of a channel, its barriers counted from H₂ in the gas were on average 0.33 eV too low (21%), and its energies to free an H atom 0.48 eV too high (18%). Some of the measured barriers count from H₂ dissolved in the oxide, which could move that first error by 0.1 eV (6%) either way. Those are all in Si, SiGe, SiC or SiO₂, and no other material's, passivant's or step's energy was checked. For HfO₂ on Ge(001), the HSE06 barrier for holes from Ge into amorphous HfO₂, as a mean over its interfaces, is 0.86 eV (32%) under the median of 6 laboratories' measurements, which span 0.6 eV. For HfO₂ on Ge(001), the HSE06 barrier for electrons from Ge into amorphous HfO₂, as a mean over its interfaces, is 1.05 eV (53%) over the median of 3 laboratories' measurements. "], "members": [{"member": "a dangling bond on Ge, backed by three Ge, at H107, 0.7 Å into the Ge from interface 2, the lower (001) face of Ge under HfO₂", "note": "In HSE06 and r²SCAN the end reacted as it relaxed, so it was relaxed again with Ge5–H216 and O121–H217 held apart, at about a learned potential's distance. It is no minimum, and energies that count from it depend on that distance. In HSE06 and r²SCAN the end's H₂ is stretched, so it is bound to the site and not free. In HSE06 and r²SCAN the program warned that the band's barrier is doubtful. In HSE06 and r²SCAN no point of the path is higher than its end, which stands for the top. The two paths differ in whether O103–Hf199 and O176–Hf199 change, so some of the functionals' spread may come from that.", "HSE06": 0.0, "HISS": 0.0, "r²SCAN": 0.0}, {"member": "a dangling bond on Ge, backed by three Ge, at H94, 0.6 Å into the Ge from interface 1, the upper (001) face of Ge under HfO₂", "note": "In HSE06 and r²SCAN the program warned that an end may lie above its minimum, which would make the barrier from it too low. In HSE06 an atom over 5 Å away moves by over 0.4 Å between the ends, so the energies may include a change in the stack itself. In HSE06 the path passes a well of at least 1.97 eV, so it is more than one step, and only one of its tops was climbed. In HSE06 the path dips at least 0.23 eV under its start on that side of the top, so the barrier from that dip is higher. In HSE06 the path dips at least 1.97 eV under its end on that side of the top, so the barrier from that dip is higher. In r²SCAN the path passes a well of at least 1.73 eV, so it is more than one step, and only one of its tops was climbed. In r²SCAN the path dips at least 1.73 eV under its end on that side of the top, so the barrier from that dip is higher. The two paths differ in whether O93–Hf137, Hf119–O125, Hf119–O148, Hf119–O190, Hf128–O196, O150–Hf202, O151–Hf177, O176–Hf199 and O125–Hf202 change, so some of the functionals' spread may come from that.", "HSE06": 0.09, "HISS": 0.05, "r²SCAN": 0.05}, {"member": "a dangling bond on Ge, backed by two Ge and one O, at H105, 0.4 Å into the Ge from interface 2, the lower (001) face of Ge under HfO₂", "note": "The two functionals' paths differ, so only the values on HSE06's are given here. In HSE06 the step between the relaxed ends differs from its name, as Ge3–O209 also forms. In HSE06 an atom over 5 Å away moves by over 0.4 Å between the ends, so the energies may include a change in the stack itself. In r²SCAN the end lies under 0.03 eV below the top, and so is hardly a minimum. The two paths differ in whether O108–Hf199, O110–Hf112, Hf153–O158, Ge3–O209, O97–Hf122, Hf112–O215 and Hf147–H216 change, so some of the functionals' spread may come from that. HSE06's end relaxed to another structure than r²SCAN's, with an atom over 0.7 Å away, so their reaction energies and the barriers from there can't be compared.", "HSE06": 0.21, "HISS": 0.34}], "agreement": {"margin": 0.05, "all methods": {"on_each_member's_sign": {"agree": 1, "disagree": 0, "too_close_to_tell": 2}, "on_each_pair's_order": {"agree": 2, "disagree": 0, "too_close_to_tell": 1}}, "HISS against HSE06": {"on_each_member's_sign": {"agree": 1, "disagree": 0, "too_close_to_tell": 2}, "on_each_pair's_order": {"agree": 2, "disagree": 0, "too_close_to_tell": 1}, "mean_difference": 0.03, "mean_absolute_difference_as_percent_of_the_mean_size": 56.7, "mean_absolute_difference_in_changes_between_members_as_percent_of_their_mean_size": 81.0}, "r²SCAN against HSE06": {"on_each_member's_sign": {"agree": 0, "disagree": 0, "too_close_to_tell": 2}, "on_each_pair's_order": {"agree": 0, "disagree": 0, "too_close_to_tell": 1}, "mean_difference": -0.02, "mean_absolute_difference_as_percent_of_the_mean_size": null, "mean_absolute_difference_in_changes_between_members_as_percent_of_their_mean_size": 44.4}}}, {"quantity": "the reaction energy, in eV", "methods_and_checks": ["Plane-wave PAW DFT, with waves that fade out about a cutoff of 510 eV and end at 561, the one k-point (¼, ¼, ¼) and 0.01 eV of Gaussian smearing. A learned potential proposed each route, and r²SCAN and HSE06 each relaxed its ends and its elastic band, unless a member's note says otherwise. The other hybrids are single points on HSE06's path, and the other functionals on r²SCAN's. Each member has its own lowest route, so the partner atoms can differ, as well as what the series changes. A route has a start and an end. Each is this route's own local minimum, with the reactants or the products side by side, and their lowest form can lie well under it. A site alone was relaxed once from the clean stack's structure, with no search for lower forms. Against 10 measured activation energies of H₂'s reaction with dangling bonds and of the H's loss, with zero-point terms, HSE06 was 0.35 eV off on average (16% of their size). That missed our marks, but beat predicting no change between like cases. The others' mean misses were: HISS 0.36 eV (17%), r²SCAN 0.39 eV (18%). At the Si and Ge of a channel, its barriers counted from H₂ in the gas were on average 0.33 eV too low (21%), and its energies to free an H atom 0.48 eV too high (18%). Some of the measured barriers count from H₂ dissolved in the oxide, which could move that first error by 0.1 eV (6%) either way. Those are all in Si, SiGe, SiC or SiO₂, and no other material's, passivant's or step's energy was checked. For HfO₂ on Ge(001), the HSE06 barrier for holes from Ge into amorphous HfO₂, as a mean over its interfaces, is 0.86 eV (32%) under the median of 6 laboratories' measurements, which span 0.6 eV. For HfO₂ on Ge(001), the HSE06 barrier for electrons from Ge into amorphous HfO₂, as a mean over its interfaces, is 1.05 eV (53%) over the median of 3 laboratories' measurements. "], "members": [{"member": "a dangling bond on Ge, backed by three Ge, at H107, 0.7 Å into the Ge from interface 2, the lower (001) face of Ge under HfO₂", "note": "In HSE06 and r²SCAN the end reacted as it relaxed, so it was relaxed again with Ge5–H216 and O121–H217 held apart, at about a learned potential's distance. It is no minimum, and energies that count from it depend on that distance. In HSE06 and r²SCAN the end's H₂ is stretched, so it is bound to the site and not free. In HSE06 and r²SCAN the program warned that the band's barrier is doubtful. In HSE06 and r²SCAN no point of the path is higher than its end, which stands for the top. The two paths differ in whether O103–Hf199 and O176–Hf199 change, so some of the functionals' spread may come from that.", "HSE06": 2.43, "HISS": 2.66, "r²SCAN": 2.24}, {"member": "a dangling bond on Ge, backed by three Ge, at H94, 0.6 Å into the Ge from interface 1, the upper (001) face of Ge under HfO₂", "note": "In HSE06 and r²SCAN the program warned that an end may lie above its minimum, which would make the barrier from it too low. In HSE06 an atom over 5 Å away moves by over 0.4 Å between the ends, so the energies may include a change in the stack itself. In HSE06 the path passes a well of at least 1.97 eV, so it is more than one step, and only one of its tops was climbed. In HSE06 the path dips at least 0.23 eV under its start on that side of the top, so the barrier from that dip is higher. In HSE06 the path dips at least 1.97 eV under its end on that side of the top, so the barrier from that dip is higher. In r²SCAN the path passes a well of at least 1.73 eV, so it is more than one step, and only one of its tops was climbed. In r²SCAN the path dips at least 1.73 eV under its end on that side of the top, so the barrier from that dip is higher. The two paths differ in whether O93–Hf137, Hf119–O125, Hf119–O148, Hf119–O190, Hf128–O196, O150–Hf202, O151–Hf177, O176–Hf199 and O125–Hf202 change, so some of the functionals' spread may come from that.", "HSE06": 2.21, "HISS": 2.35, "r²SCAN": 2.2}, {"member": "a dangling bond on Ge, backed by two Ge and one O, at H105, 0.4 Å into the Ge from interface 2, the lower (001) face of Ge under HfO₂", "note": "The two functionals' paths differ, so only the values on HSE06's are given here. In HSE06 the step between the relaxed ends differs from its name, as Ge3–O209 also forms. In HSE06 an atom over 5 Å away moves by over 0.4 Å between the ends, so the energies may include a change in the stack itself. In r²SCAN the end lies under 0.03 eV below the top, and so is hardly a minimum. The two paths differ in whether O108–Hf199, O110–Hf112, Hf153–O158, Ge3–O209, O97–Hf122, Hf112–O215 and Hf147–H216 change, so some of the functionals' spread may come from that. HSE06's end relaxed to another structure than r²SCAN's, with an atom over 0.7 Å away, so their reaction energies and the barriers from there can't be compared.", "HSE06": 2.11, "HISS": 2.28}], "agreement": {"margin": 0.05, "all methods": {"on_each_member's_sign": {"agree": 3, "disagree": 0}, "on_each_pair's_order": {"agree": 2, "disagree": 0, "too_close_to_tell": 1}}, "HISS against HSE06": {"on_each_member's_sign": {"agree": 3, "disagree": 0}, "on_each_pair's_order": {"agree": 3, "disagree": 0}, "mean_difference": 0.18, "mean_absolute_difference_as_percent_of_the_mean_size": 8.0, "mean_absolute_difference_in_changes_between_members_as_percent_of_their_mean_size": 28.1}, "r²SCAN against HSE06": {"on_each_member's_sign": {"agree": 2, "disagree": 0}, "on_each_pair's_order": {"agree": 0, "disagree": 0, "too_close_to_tell": 1}, "mean_difference": -0.1, "mean_absolute_difference_as_percent_of_the_mean_size": 4.3, "mean_absolute_difference_in_changes_between_members_as_percent_of_their_mean_size": 81.8}}}]}